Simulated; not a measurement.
{"formula": "MgPa8S17", "space_group": "C2/m", "property": "relaxed structure and formation energy", "method": {"name": "r²SCAN", "program": "dft", "known_error": "On compounds of Pa to Cm in our tests, with or without rVV10, it missed over 50 measured formation enthalpies by 0.07 to 0.08 eV per atom and 147 volumes by 2.2% on average. Its competing phases and elements may have used any of our builds. Put on one zero, their energies agreed within 0.13 meV per atom in nine of ten, but about one magnetic run in fifty ended in another state."}, "notes": ["A learned potential took the relaxation's first steps, and DFT finished it. No distortion of lower symmetry was looked for, except any that an order of spins or orbitals brings, so the crystal may be unstable against one.", "The values with spin–orbit coupling rest on a further run, with no atom moved and the spins started along c. All the others leave it out. With Pa to Cm we haven't tested the coupling's effect on the formation energy against measurement, and it can differ much between functionals and between programs.", "The hull is built from a list of measured and predicted phases of these elements, in the same method. Most of those were relaxed by a learned potential and then loosely by DFT, which in a few left the potential's cell as it was.", "In our tests the cohesive energies of Th to Cm missed by up to 1 eV per atom.", "A label such as Pa1 counts that element's sites, in the structure's order.", "The formation energy is relative to hcp Mg, tetragonal Pa and orthorhombic S₈.", "Our list of phases has no other structure of this formula, so none was compared.", "Few compounds of Pa have been made, so a missing competing phase is likelier than usual.", "A partly filled 5f shell has several states in r²SCAN, and a calculation can end in one that is up to 0.1 eV per atom above the lowest, with another gap and another ranking of the magnetic orders.", "The moments on protactinium are the spins alone, without the orbital moment, which opposes the spin and is usually as large or larger. The real moments on protactinium, and their order, may be quite different, or they may vanish.", "Protactinium has no stable isotope, so this crystal is radioactive.", "r²SCAN can give a metal moments that are too large, or that the real one lacks, and can choose the wrong order."], "caution": "Some of these results are doubtful; see the notes after them.", "structure": {"cell": {"a": 13.432, "b": 8.471, "c": 10.581, "beta": 101.59}, "sites": [["Mg", "2a", 0, 0, 0], ["Pa", "4i", 0.2025, 0, 0.4587], ["Pa", "4i", 0.3183, 0, 0.9805], ["Pa", "8j", 0.0601, 0.2401, 0.7], ["S", "2c", 0, 0, 0.5], ["S", "4i", 0.0594, 0, 0.2326], ["S", "4i", 0.2137, 0, 0.7208], ["S", "4i", 0.3035, 0, 0.2485], ["S", "4i", 0.48, 0, 0.8324], ["S", "8j", 0.1273, 0.3047, 0.4663], ["S", "8j", 0.1359, 0.1925, 0.963]], "relaxed_in": "r²SCAN", "before_relaxation": {"source": "a guess, made by putting other elements into another crystal's structure, and relaxing or resizing it with learned potentials", "space_group": "C2/m", "cell": {"a": 13.457, "b": 8.447, "c": 10.597, "beta": 101.8}, "sites": [["Mg", "2a", 0, 0, 0], ["Pa", "4i", 0.2042, 0, 0.4573], ["Pa", "4i", 0.3151, 0, 0.9777], ["Pa", "8j", 0.057, 0.2456, 0.7018], ["S", "2c", 0, 0, 0.5], ["S", "4i", 0.0602, 0, 0.233], ["S", "4i", 0.208, 0, 0.7196], ["S", "4i", 0.3037, 0, 0.2461], ["S", "4i", 0.4766, 0, 0.83], ["S", "8j", 0.1282, 0.3044, 0.4689], ["S", "8j", 0.1344, 0.195, 0.9628]]}}, "values": {"formation_energy_eV_per_atom": -1.906, "energy_above_hull_meV_per_atom": 0, "cohesive_energy_eV_per_atom": 5.87, "band_gap_eV": 0.0, "states_at_fermi_level_per_eV_per_atom": 0.33, "unenhanced_sommerfeld_coefficient_mJ_per_K2_per_mol_of_atoms": 0.77, "density_g_per_cm3": 6.81, "volume_Å3_per_atom": 22.68, "magnetic_order": "ferromagnetic", "kind_of_order_is_decided_in_this_method": true, "net_moment_μB_per_formula_unit": 8.0, "formation_energy_with_spin_orbit_eV_per_atom": -1.911, "band_gap_with_spin_orbit_eV": 0.0, "states_at_fermi_level_with_spin_orbit_per_eV_per_atom": 0.61, "dimensions_of_bonding": 3, "is_polar": false, "nearest_neighbours_Å": {"Mg–S": 2.43, "Pa–S": 2.72}, "neighbours": {"Mg": "6 S (2 at 2.43 and 4 at 2.54 Å) [MgS₆ octahedron, angles 80 to 100°]", "Pa1": "8 S at 2.75 to 2.84 Å [PaS₈ triangular dodecahedron]", "Pa2 and Pa3": "8 S at 2.72 to 3.02 Å", "S1": "6 Pa (2 at 2.84 and 4 at 2.93 Å)", "S2 and S7": "1 Mg at 2.43 to 2.54 Å and 3 Pa at 2.72 to 2.92 Å", "S3 and S4": "4 Pa at 2.75 to 2.88 Å", "S5": "4 Pa (1 at 2.92, 2 at 2.93 and 1 at 3.02 Å)", "S6": "4 Pa at 2.78 to 2.85 Å"}, "shortest_distances_of_other_pairs_Å": {"Mg–Pa": 3.99}, "lowest_mixture_of_other_formulas": [{"formula": "PaS2", "space_group": "P-62m", "share_of_atoms": 0.923, "formation_energy_eV_per_atom": -1.915, "structure_is_by_analogy": true}, {"formula": "MgS", "space_group": "Fm-3m", "share_of_atoms": 0.077, "formation_energy_eV_per_atom": -1.677, "structure_is_from": "the Materials Project"}], "energy_above_that_mixture_meV_per_atom": -9}, "notes_on_the_results": {"notes": ["The states at the Fermi level are averaged over about 0.1 eV. Its bands overlap so little that this average may be what gives it most of them, so they and the Sommerfeld coefficient are only rough.", "Through its 6 S, Mg shares edges with 6 Pa, and corners with 6 Pa. Through its 8 S, Pa1 shares faces with 4 Pa, edges with 4 Pa, and corners with 1 Mg and 5 Pa. Through its 8 S, Pa2 shares faces with 2 Pa, edges with 1 Mg and 5 Pa, and corners with 2 Mg and 4 Pa. Through its 8 S, Pa3 shares faces with 5 Pa, edges with 1 Mg and 3 Pa, and corners with 3 Pa.", "The relaxed crystal is itself among the listed phases, one built by analogy with a form of MgU₈Se₁₇.", "Any gap is under 0.05 eV, as the valence and conduction bands touch or nearly do. r²SCAN puts the filled 5f levels of protactinium too high and the empty ones too low, which can close a gap, and then makes its magnetic order unreliable.", "Spin–orbit coupling's change in the states at the Fermi level is so large that it may come from a sharp peak in the density of states, and is then unreliable."]}, "run_times": {"relaxation_and_ground_state": ["The learned potential PET-MAD, first guess at the structure, which DFT may not use (26 atoms): 12 s on 4 vCPUs (AMD EPYC).", "r²SCAN single point, 34 runs: from 21 s (26 atoms, 18 k-points, spin-polarised) to 7.9 min (52 atoms, 96 k-points, spin-polarised) on 16 vCPUs, summing to 68 min.", "r²SCAN relaxation, 7 runs (spin-polarised): from 86 s (26 atoms, 72 k-points, 8 steps) to 10 min (52 atoms, 96 k-points, 8 steps) on 16 vCPUs, summing to 32 min.", "r²SCAN single point, 13 runs (spin-polarised, light settings): from 97 s (26 atoms, 84 k-points) to 8.5 min (52 atoms, 48 k-points) on 16 vCPUs (Intel Xeon), summing to 51 min.", "r²SCAN single point with band energies, 2 runs (26 atoms, 192 k-points, spin-polarised): 2.3 min (bands at 21 k-points) and 3.9 min (bands at 149 k-points) on 16 vCPUs (Intel Xeon).", "r²SCAN single point with density of states (26 atoms, 36 k-points, 288-point k-mesh for the density of states, spin-polarised): 92 s on 16 vCPUs (Intel Xeon).", "r²SCAN+SOC single point with density of states (26 atoms, 36 k-points, 288-point k-mesh for the density of states): 3.9 min on 16 vCPUs (Intel Xeon).", "Together these used 44 vCPU-hours."]}}